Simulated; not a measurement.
{"material": "amorphous Si₀.₇Al₀.₃O₁.₅₉N₀.₁₈ on 4H-SiC", "family": "amorphous insulators on GaN and silicon carbide", "design": {"channel": "4H-SiC", "host": "Si", "guest": "Al", "share": 0.3, "nitrogen": 0.1}, "what": "one periodic stack of amorphous Si₀.₇Al₀.₃O₁.₅₉N₀.₁₈ and 4H-SiC(0001), with two interfaces", "formula": "Al12C120H24N8O74Si148", "method": "Quenched from the melt with the learned potential PET-MAD, and partly relaxed in r²SCAN with the channel's inner planes held. The barriers use this stack's line-up, HSE06 edges for the channel, and dielectric-dependent PBE0 edges for the vibrating glass. The channel is two mirrored halves, whose backs are capped with hydrogen and face each other across a gap.", "check_against_measurements": {"summary": "Barriers for holes were compared with 18 photoemission values from three groups, mostly of simple oxides on GaN. A change of insulator within one group's values was 0.63 eV off, against 1.03 eV for predicting no change, but among the metal oxides alone it was hardly better than predicting no change. Barriers for electrons failed the same check (1.6 eV off, no better than no change), and oxynitrides, the interface's own dipole and the other properties are unchecked.", "properties": {"barrier for holes": {"bar": "missed, with an error in a change of 0.63 eV, where 0.5 was allowed and predicting no change gives 1.03", "least_change_taken_as_resolved": "0.65 eV"}}, "failed": {"barrier for electrons": "an error in a change of 1.63 eV, against a bar of 0.50 and 1.60 for predicting no change"}}, "known_limit": "Against 12 measured cases on GaN and SiC, ten of this method's conduction edges were within about 0.8 eV, as often high as low. MgO's was about 3 eV too low, and that of an oxide of Al and Ti 1.5 eV too high. So a change in the barrier for electrons between insulators was no better than predicting none.", "caveats": ["By our own rule, a cell is partly crystallised if its cations' strongest Bragg peak is over half a perfect crystal's. Glassy ones have 0.15 to 0.4 of it, and some lie between.", "The hybrid's gaps of these glasses can miss those of real films by about 2 eV either way. Silica's is 9.9 eV against a measured 8.9 (Afanas'ev and Stesmans, 2000), and MgO's barriers on GaN are 2.3 eV for holes and 0.1 for electrons, against a measured 1.2 and 2.8 (Supardan and colleagues, 2019)."], "against_photoemission": "This very pair wasn't compared. In the check's SiO₂ on 4H-SiC, the insulator's conduction edge over the channel's valence edge is 0.13 eV above one group's measured value, and the barrier for holes is 0.88 eV above one group's measured value. Nitrogen moves the valence edge, and this design may miss by another amount.", "quench_ps": 13.8, "partly_crystallised": false, "strongest_bragg_peak_of_the_cations": 0.244, "barriers_ev": {"electrons": 1.14, "holes": 3.802}, "r2scan_gap_at_one_k_point_ev": 2.132, "largest_force_left_ev_angstrom": 0.057, "structure_from_learned_potential": {"lattice_angstrom": [[9.228, 5.328, 0.0], [-9.228, 5.328, 0.0], [0.0, 0.0, 46.75]], "sites_fractional": [["Si", 0.9984, 0.4993, 0.5849], ["Si", 0.1735, 0.8388, 0.585], ["Si", 0.0042, 0.004, 0.5858], ["Si", 0.164, 0.3313, 0.5849], ["Si", 0.3331, 0.6722, 0.5875], ["Si", 0.33, 0.1711, 0.5868], ["Si", 0.5011, 0.5048, 0.5859], ["Si", 0.6721, 0.8352, 0.5881], ["Si", 0.5038, 0.0057, 0.5852], ["Si", 0.6648, 0.3376, 0.5854], ["Si", 0.8441, 0.6691, 0.5873], ["Si", 0.8292, 0.1654, 0.587], ["C", 0.1669, 0.6683, 0.5724], ["C", 0.3378, 0.0071, 0.5727], ["C", 0.167, 0.1678, 0.571], ["C", 0.3318, 0.5035, 0.5732], ["C", 0.5044, 0.8363, 0.5736], ["C", 0.4977, 0.3356, 0.5729], ["C", 0.6743, 0.6705, 0.574], ["C", 0.8347, 0.0016, 0.5736], ["C", 0.6684, 0.1716, 0.5723], ["C", 0.8331, 0.5012, 0.572], ["C", 0.0044, 0.8372, 0.573], ["C", 0.9969, 0.3316, 0.573], ["Si", 0.1669, 0.6668, 0.5323], ["Si", 0.3341, 0.0017, 0.5323], ["Si", 0.1669, 0.1667, 0.5317], ["Si", 0.3329, 0.5008, 0.5327], ["Si", 0.501, 0.8334, 0.5328], ["Si", 0.499, 0.3333, 0.5325], ["Si", 0.6685, 0.6678, 0.533], ["Si", 0.8333, 0.0001, 0.5328], ["Si", 0.6672, 0.1676, 0.5321], ["Si", 0.8329, 0.5003, 0.5321], ["Si", 0.0004, 0.8338, 0.5324], ["Si", 0.999, 0.3325, 0.5324], ["C", 0.1667, 0.5, 0.519], ["C", 0.3333, 0.8333, 0.519], ["C", 0.1667, 1.0, 0.519], ["C", 0.3333, 0.3333, 0.519], ["C", 0.5, 0.6667, 0.519], ["C", 0.5, 0.1667, 0.519], ["C", 0.6667, 0.5, 0.519], ["C", 0.8333, 0.8333, 0.519], ["C", 0.6667, 1.0, 0.519], ["C", 0.8333, 0.3333, 0.519], ["C", 0.0, 0.6667, 0.519], ["C", 0.0, 0.1667, 0.519], ["Si", 0.1667, 0.5, 0.4785], ["Si", 0.3333, 0.8333, 0.4785], ["Si", 0.1667, 1.0, 0.4785], ["Si", 0.3333, 0.3333, 0.4785], ["Si", 0.5, 0.6667, 0.4785], ["Si", 0.5, 0.1667, 0.4785], ["Si", 0.6667, 0.5, 0.4785], ["Si", 0.8333, 0.8333, 0.4785], ["Si", 0.6667, 1.0, 0.4785], ["Si", 0.8333, 0.3333, 0.4785], ["Si", 0.0, 0.6667, 0.4785], ["Si", 0.0, 0.1667, 0.4785], ["C", 0.1667, 0.6667, 0.465], ["C", 0.3333, 0.0, 0.465], ["C", 0.1667, 0.1667, 0.465], ["C", 0.3333, 0.5, 0.465], ["C", 0.5, 0.8333, 0.465], ["C", 0.5, 0.3333, 0.465], ["C", 0.6667, 0.6667, 0.465], ["C", 0.8333, 0.0, 0.465], ["C", 0.6667, 0.1667, 0.465], ["C", 0.8333, 0.5, 0.465], ["C", 0.0, 0.8333, 0.465], ["C", 0.0, 0.3333, 0.465], ["Si", 0.1667, 0.6667, 0.4246], ["Si", 0.3333, 0.0, 0.4246], ["Si", 0.1667, 0.1667, 0.4246], ["Si", 0.3333, 0.5, 0.4246], ["Si", 0.5, 0.8333, 0.4246], ["Si", 0.5, 0.3333, 0.4246], ["Si", 0.6667, 0.6667, 0.4246], ["Si", 0.8333, 0.0, 0.4246], ["Si", 0.6667, 0.1667, 0.4246], ["Si", 0.8333, 0.5, 0.4246], ["Si", 0.0, 0.8333, 0.4246], ["Si", 0.0, 0.3333, 0.4246], ["C", 1.0, 0.5, 0.4113], ["C", 0.1667, 0.8333, 0.4113], ["C", 0.0, 0.0, 0.4113], ["C", 0.1667, 0.3333, 0.4113], ["C", 0.3333, 0.6667, 0.4113], ["C", 0.3333, 0.1667, 0.4113], ["C", 0.5, 0.5, 0.4113], ["C", 0.6667, 0.8333, 0.4113], ["C", 0.5, 1.0, 0.4113], ["C", 0.6667, 0.3333, 0.4113], ["C", 0.8333, 0.6667, 0.4113], ["C", 0.8333, 0.1667, 0.4113], ["Si", 1.0, 0.5, 0.3708], ["Si", 0.1667, 0.8333, 0.3708], ["Si", 0.0, 0.0, 0.3708], ["Si", 0.1667, 0.3333, 0.3708], ["Si", 0.3333, 0.6667, 0.3708], ["Si", 0.3333, 0.1667, 0.3708], ["Si", 0.5, 0.5, 0.3708], ["Si", 0.6667, 0.8333, 0.3708], ["Si", 0.5, 1.0, 0.3708], ["Si", 0.6667, 0.3333, 0.3708], ["Si", 0.8333, 0.6667, 0.3708], ["Si", 0.8333, 0.1667, 0.3708], ["C", 0.1667, 0.6667, 0.3573], ["C", 0.3333, 0.0, 0.3573], ["C", 0.1667, 0.1667, 0.3573], ["C", 0.3333, 0.5, 0.3573], ["C", 0.5, 0.8333, 0.3573], ["C", 0.5, 0.3333, 0.3573], ["C", 0.6667, 0.6667, 0.3573], ["C", 0.8333, 0.0, 0.3573], ["C", 0.6667, 0.1667, 0.3573], ["C", 0.8333, 0.5, 0.3573], ["C", 0.0, 0.8333, 0.3573], ["C", 0.0, 0.3333, 0.3573], ["H", 0.1667, 0.6667, 0.3344], ["H", 0.3333, 0.0, 0.3344], ["H", 0.1667, 0.1667, 0.3344], ["H", 0.3333, 0.5, 0.3344], ["H", 0.5, 0.8333, 0.3344], ["H", 0.5, 0.3333, 0.3344], ["H", 0.6667, 0.6667, 0.3344], ["H", 0.8333, 0.0, 0.3344], ["H", 0.6667, 0.1667, 0.3344], ["H", 0.8333, 0.5, 0.3344], ["H", 0.0, 0.8333, 0.3344], ["H", 0.0, 0.3333, 0.3344], ["Si", 0.0001, 0.4993, 0.999], ["Si", 0.1659, 0.8359, 0.9999], ["Si", 0.0037, 0.0035, 0.0002], ["Si", 0.1661, 0.3364, 0.9997], ["Si", 0.3333, 0.6685, 0.9997], ["Si", 0.338, 0.1716, 0.9992], ["Si", 0.5051, 0.5098, 0.9998], ["Si", 0.6667, 0.8363, 0.0017], ["Si", 0.5017, 0.002, 0.0006], ["Si", 0.6641, 0.3328, 0.9987], ["Si", 0.8362, 0.6744, 0.9988], ["Si", 0.8361, 0.1713, 0.0001], ["C", 0.1656, 0.6679, 0.0125], ["C", 0.3341, 0.0026, 0.013], ["C", 0.17, 0.1708, 0.0125], ["C", 0.3335, 0.5018, 0.0129], ["C", 0.5, 0.8348, 0.0145], ["C", 0.5018, 0.3385, 0.013], ["C", 0.6712, 0.6724, 0.0144], ["C", 0.8357, 0.0037, 0.0128], ["C", 0.6684, 0.1694, 0.0133], ["C", 0.8331, 0.5023, 0.0112], ["C", 0.0016, 0.8365, 0.0143], ["C", 0.001, 0.3358, 0.0144], ["Si", 0.1662, 0.6666, 0.0534], ["Si", 0.3332, 0.0004, 0.0536], ["Si", 0.1676, 0.1675, 0.0534], ["Si", 0.3332, 0.5002, 0.0535], ["Si", 0.4998, 0.8333, 0.0542], ["Si", 0.5004, 0.3343, 0.0535], ["Si", 0.6677, 0.6675, 0.0541], ["Si", 0.8338, 0.0007, 0.0537], ["Si", 0.6672, 0.1674, 0.0537], ["Si", 0.8331, 0.5003, 0.0529], ["Si", 1.0, 0.8335, 0.054], ["Si", 0.0002, 0.3339, 0.0541], ["C", 0.1667, 0.5, 0.0672], ["C", 0.3333, 0.8333, 0.0672], ["C", 0.1667, 1.0, 0.0672], ["C", 0.3333, 0.3333, 0.0672], ["C", 0.5, 0.6667, 0.0672], ["C", 0.5, 0.1667, 0.0672], ["C", 0.6667, 0.5, 0.0672], ["C", 0.8333, 0.8333, 0.0672], ["C", 0.6667, 1.0, 0.0672], ["C", 0.8333, 0.3333, 0.0672], ["C", 0.0, 0.6667, 0.0672], ["C", 0.0, 0.1667, 0.0672], ["Si", 0.1667, 0.5, 0.1077], ["Si", 0.3333, 0.8333, 0.1077], ["Si", 0.1667, 1.0, 0.1077], ["Si", 0.3333, 0.3333, 0.1077], ["Si", 0.5, 0.6667, 0.1077], ["Si", 0.5, 0.1667, 0.1077], ["Si", 0.6667, 0.5, 0.1077], ["Si", 0.8333, 0.8333, 0.1077], ["Si", 0.6667, 1.0, 0.1077], ["Si", 0.8333, 0.3333, 0.1077], ["Si", 0.0, 0.6667, 0.1077], ["Si", 0.0, 0.1667, 0.1077], ["C", 0.1667, 0.6667, 0.1212], ["C", 0.3333, 0.0, 0.1212], ["C", 0.1667, 0.1667, 0.1212], ["C", 0.3333, 0.5, 0.1212], ["C", 0.5, 0.8333, 0.1212], ["C", 0.5, 0.3333, 0.1212], ["C", 0.6667, 0.6667, 0.1212], ["C", 0.8333, 0.0, 0.1212], ["C", 0.6667, 0.1667, 0.1212], ["C", 0.8333, 0.5, 0.1212], ["C", 0.0, 0.8333, 0.1212], ["C", 0.0, 0.3333, 0.1212], ["Si", 0.1667, 0.6667, 0.1616], ["Si", 0.3333, 0.0, 0.1616], ["Si", 0.1667, 0.1667, 0.1616], ["Si", 0.3333, 0.5, 0.1616], ["Si", 0.5, 0.8333, 0.1616], ["Si", 0.5, 0.3333, 0.1616], ["Si", 0.6667, 0.6667, 0.1616], ["Si", 0.8333, 0.0, 0.1616], ["Si", 0.6667, 0.1667, 0.1616], ["Si", 0.8333, 0.5, 0.1616], ["Si", 0.0, 0.8333, 0.1616], ["Si", 0.0, 0.3333, 0.1616], ["C", 1.0, 0.5, 0.1749], ["C", 0.1667, 0.8333, 0.1749], ["C", 0.0, 0.0, 0.1749], ["C", 0.1667, 0.3333, 0.1749], ["C", 0.3333, 0.6667, 0.1749], ["C", 0.3333, 0.1667, 0.1749], ["C", 0.5, 0.5, 0.1749], ["C", 0.6667, 0.8333, 0.1749], ["C", 0.5, 1.0, 0.1749], ["C", 0.6667, 0.3333, 0.1749], ["C", 0.8333, 0.6667, 0.1749], ["C", 0.8333, 0.1667, 0.1749], ["Si", 1.0, 0.5, 0.2154], ["Si", 0.1667, 0.8333, 0.2154], ["Si", 0.0, 0.0, 0.2154], ["Si", 0.1667, 0.3333, 0.2154], ["Si", 0.3333, 0.6667, 0.2154], ["Si", 0.3333, 0.1667, 0.2154], ["Si", 0.5, 0.5, 0.2154], ["Si", 0.6667, 0.8333, 0.2154], ["Si", 0.5, 1.0, 0.2154], ["Si", 0.6667, 0.3333, 0.2154], ["Si", 0.8333, 0.6667, 0.2154], ["Si", 0.8333, 0.1667, 0.2154], ["C", 0.1667, 0.6667, 0.2289], ["C", 0.3333, 0.0, 0.2289], ["C", 0.1667, 0.1667, 0.2289], ["C", 0.3333, 0.5, 0.2289], ["C", 0.5, 0.8333, 0.2289], ["C", 0.5, 0.3333, 0.2289], ["C", 0.6667, 0.6667, 0.2289], ["C", 0.8333, 0.0, 0.2289], ["C", 0.6667, 0.1667, 0.2289], ["C", 0.8333, 0.5, 0.2289], ["C", 0.0, 0.8333, 0.2289], ["C", 0.0, 0.3333, 0.2289], ["H", 0.1667, 0.6667, 0.2518], ["H", 0.3333, 0.0, 0.2518], ["H", 0.1667, 0.1667, 0.2518], ["H", 0.3333, 0.5, 0.2518], ["H", 0.5, 0.8333, 0.2518], ["H", 0.5, 0.3333, 0.2518], ["H", 0.6667, 0.6667, 0.2518], ["H", 0.8333, 0.0, 0.2518], ["H", 0.6667, 0.1667, 0.2518], ["H", 0.8333, 0.5, 0.2518], ["H", 0.0, 0.8333, 0.2518], ["H", 0.0, 0.3333, 0.2518], ["O", 0.5628, 0.4472, 0.8748], ["O", 0.9854, 0.4928, 0.6195], ["Si", 0.269, 0.7568, 0.8044], ["O", 0.098, 0.4136, 0.8096], ["N", 0.105, 0.6724, 0.6617], ["Si", 0.4886, 0.1589, 0.7372], ["Si", 0.1541, 0.9511, 0.7297], ["O", 0.2546, 0.8649, 0.8906], ["O", 0.1847, 0.8485, 0.7092], ["O", 0.6708, 0.0275, 0.826], ["Si", 0.0075, 0.85, 0.9518], ["N", 0.6379, 0.9641, 0.6704], ["O", 0.5392, 0.7773, 0.863], ["O", 0.0303, 0.7508, 0.8667], ["Si", 0.6513, 0.075, 0.6421], ["Si", 0.2265, 0.2139, 0.8649], ["Al", 0.9992, 0.2544, 0.8287], ["Si", 0.6653, 0.3601, 0.6546], ["O", 0.8561, 0.1882, 0.965], ["O", 0.1443, 0.2993, 0.6192], ["N", 0.3374, 0.6887, 0.6243], ["O", 0.6516, 0.8307, 0.9657], ["N", 0.8543, 0.5483, 0.7527], ["O", 0.1408, 0.0374, 0.8696], ["O", 0.3122, 0.0944, 0.7352], ["O", 0.1071, 0.5485, 0.8758], ["Al", 0.4949, 0.8367, 0.9525], ["O", 0.5464, 0.0347, 0.8666], ["Si", 0.4526, 0.4251, 0.8997], ["O", 0.2972, 0.449, 0.6604], ["O", 0.6811, 0.5819, 0.7142], ["O", 0.8582, 0.9012, 0.6718], ["Si", 0.9694, 0.0447, 0.6914], ["O", 0.8218, 0.4921, 0.6638], ["Si", 0.5372, 0.9385, 0.7644], ["O", 0.021, 0.0184, 0.6208], ["O", 0.674, 0.7475, 0.9132], ["O", 0.5161, 0.0186, 0.6203], ["O", 0.6829, 0.8394, 0.6237], ["O", 0.4814, 0.1299, 0.9188], ["O", 0.3777, 0.4446, 0.709], ["Si", 0.9121, 0.4456, 0.7342], ["O", 0.1436, 0.334, 0.9646], ["Si", 0.1073, 0.895, 0.8872], ["Al", 0.0255, 0.3628, 0.8821], ["Al", 0.2772, 0.5318, 0.7235], ["O", 0.0834, 0.8508, 0.7588], ["O", 0.5678, 0.3334, 0.7428], ["O", 0.1138, 0.652, 0.7866], ["O", 0.5181, 0.0821, 0.7645], ["Si", 0.7655, 0.979, 0.8029], ["O", 0.6311, 0.2714, 0.8362], ["O", 0.5279, 0.5436, 0.9662], ["Si", 0.6824, 0.165, 0.8473], ["Si", 0.4992, 0.246, 0.9433], ["O", 0.7975, 0.3192, 0.7154], ["O", 0.3432, 0.2625, 0.8398], ["O", 0.9294, 0.0967, 0.8098], ["Si", 0.5363, 0.73, 0.8957], ["O", 0.0335, 0.8788, 0.9173], ["O", 0.8818, 0.6692, 0.6218], ["O", 0.308, 0.6872, 0.7019], ["O", 0.2911, 0.2839, 0.8954], ["Si", 0.7136, 0.6593, 0.8002], ["Si", 0.161, 0.7117, 0.8672], ["Al", 0.4912, 0.8709, 0.8391], ["Si", 0.6793, 0.5117, 0.7443], ["O", 0.5182, 0.3884, 0.9271], ["O", 0.3439, 0.684, 0.9651], ["N", 0.4371, 0.8397, 0.7942], ["O", 0.6464, 0.6033, 0.7683], ["O", 0.3027, 0.1739, 0.6219], ["O", 0.7983, 0.143, 0.6221], ["O", 0.5419, 0.3759, 0.67], ["Si", 0.2221, 0.3444, 0.6865], ["O", 0.3627, 0.8889, 0.667], ["O", 0.127, 0.3785, 0.7082], ["O", 0.9924, 0.3193, 0.9169], ["O", 0.6552, 0.342, 0.6201], ["O", 0.9989, 0.4741, 0.964], ["O", 0.0138, 0.9957, 0.9651], ["Si", 0.1568, 0.6956, 0.6961], ["O", 0.8893, 0.7103, 0.7989], ["O", 0.9701, 0.3836, 0.7601], ["O", 0.5009, 0.5199, 0.6198], ["N", 0.1277, 0.1702, 0.6719], ["Al", 0.4488, 0.9813, 0.9], ["O", 0.1038, 0.2705, 0.8596], ["Si", 0.9988, 0.3298, 0.9511], ["O", 0.5049, 0.9917, 0.966], ["Al", 0.7354, 0.1547, 0.6977], ["O", 0.0505, 0.5721, 0.718], ["O", 0.503, 0.8614, 0.7338], ["O", 0.6427, 0.309, 0.9639], ["Al", 0.4203, 0.5919, 0.6412], ["O", 0.8769, 0.1156, 0.7026], ["O", 0.4886, 0.8442, 0.9138], ["Al", 0.5388, 0.3735, 0.8412], ["Si", 0.951, 0.5895, 0.642], ["O", 0.7182, 0.812, 0.809], ["O", 0.6226, 0.5281, 0.8207], ["O", 0.6783, 0.2135, 0.663], ["Al", 0.4639, 0.895, 0.6977], ["O", 0.4171, 0.5596, 0.9008], ["O", 0.356, 0.1771, 0.9642], ["O", 0.1983, 0.8468, 0.6193], ["O", 0.2583, 0.5389, 0.7607], ["Al", 0.5455, 0.518, 0.6894], ["Si", 0.6975, 0.8476, 0.6592], ["Si", 0.1123, 0.4774, 0.7783], ["O", 0.7072, 0.9928, 0.7722], ["Al", 0.675, 0.6859, 0.9482], ["O", 0.862, 0.2549, 0.8548], ["Si", 0.154, 0.1668, 0.6352], ["Si", 0.2644, 0.7796, 0.6423], ["N", 0.845, 0.7054, 0.9619], ["Si", 0.9742, 0.6931, 0.7722], ["O", 0.1436, 0.8362, 0.9648], ["O", 0.037, 0.9905, 0.7172], ["O", 0.5716, 0.6776, 0.6683], ["O", 0.5406, 0.0937, 0.7098], ["N", 0.2774, 0.7713, 0.8393]]}, "structure_after_r2scan": {"lattice_angstrom": [[9.228, 5.328, 0.0], [-9.228, 5.328, 0.0], [0.0, 0.0, 46.75]], "sites_fractional": [["Si", 0.9963, 0.4965, 0.585], ["Si", 0.172, 0.8356, 0.5852], ["Si", 0.002, 0.0017, 0.5856], ["Si", 0.1644, 0.3301, 0.5854], ["Si", 0.3308, 0.6678, 0.5874], ["Si", 0.3289, 0.168, 0.5867], ["Si", 0.501, 0.5024, 0.5856], ["Si", 0.6704, 0.8324, 0.5878], ["Si", 0.5021, 0.0029, 0.5852], ["Si", 0.6633, 0.3348, 0.5855], ["Si", 0.8424, 0.6667, 0.5872], ["Si", 0.8279, 0.1627, 0.5868], ["C", 0.165, 0.6653, 0.5725], ["C", 0.3361, 0.0041, 0.5729], ["C", 0.1658, 0.1664, 0.5713], ["C", 0.3313, 0.5009, 0.5732], ["C", 0.5021, 0.8335, 0.5739], ["C", 0.4968, 0.3331, 0.573], ["C", 0.6732, 0.6686, 0.5739], ["C", 0.833, 0.9991, 0.5735], ["C", 0.667, 0.1693, 0.5724], ["C", 0.8315, 0.4987, 0.5721], ["C", 0.0035, 0.8354, 0.5732], ["C", 0.9968, 0.3297, 0.5735], ["Si", 0.1666, 0.6662, 0.5323], ["Si", 0.3339, 0.0013, 0.5323], ["Si", 0.1668, 0.1666, 0.5318], ["Si", 0.3325, 0.5002, 0.5326], ["Si", 0.5006, 0.8329, 0.5329], ["Si", 0.4988, 0.3328, 0.5325], ["Si", 0.6686, 0.6675, 0.5329], ["Si", 0.833, 0.9996, 0.5327], ["Si", 0.667, 0.1673, 0.5322], ["Si", 0.8326, 0.4999, 0.5321], ["Si", 0.0004, 0.8335, 0.5325], ["Si", 0.999, 0.3321, 0.5325], ["C", 0.1667, 0.5, 0.519], ["C", 0.3333, 0.8333, 0.519], ["C", 0.1667, 1.0, 0.519], ["C", 0.3333, 0.3333, 0.519], ["C", 0.5, 0.6667, 0.519], ["C", 0.5, 0.1667, 0.519], ["C", 0.6667, 0.5, 0.519], ["C", 0.8333, 0.8333, 0.519], ["C", 0.6667, 1.0, 0.519], ["C", 0.8333, 0.3333, 0.519], ["C", 0.0, 0.6667, 0.519], ["C", 0.0, 0.1667, 0.519], ["Si", 0.1667, 0.5, 0.4785], ["Si", 0.3333, 0.8333, 0.4785], ["Si", 0.1667, 1.0, 0.4785], ["Si", 0.3333, 0.3333, 0.4785], ["Si", 0.5, 0.6667, 0.4785], ["Si", 0.5, 0.1667, 0.4785], ["Si", 0.6667, 0.5, 0.4785], ["Si", 0.8333, 0.8333, 0.4785], ["Si", 0.6667, 1.0, 0.4785], ["Si", 0.8333, 0.3333, 0.4785], ["Si", 0.0, 0.6667, 0.4785], ["Si", 0.0, 0.1667, 0.4785], ["C", 0.1667, 0.6667, 0.465], ["C", 0.3333, 0.0, 0.465], ["C", 0.1667, 0.1667, 0.465], ["C", 0.3333, 0.5, 0.465], ["C", 0.5, 0.8333, 0.465], ["C", 0.5, 0.3333, 0.465], ["C", 0.6667, 0.6667, 0.465], ["C", 0.8333, 0.0, 0.465], ["C", 0.6667, 0.1667, 0.465], ["C", 0.8333, 0.5, 0.465], ["C", 0.0, 0.8333, 0.465], ["C", 0.0, 0.3333, 0.465], ["Si", 0.1667, 0.6667, 0.4246], ["Si", 0.3333, 0.0, 0.4246], ["Si", 0.1667, 0.1667, 0.4246], ["Si", 0.3333, 0.5, 0.4246], ["Si", 0.5, 0.8333, 0.4246], ["Si", 0.5, 0.3333, 0.4246], ["Si", 0.6667, 0.6667, 0.4246], ["Si", 0.8333, 0.0, 0.4246], ["Si", 0.6667, 0.1667, 0.4246], ["Si", 0.8333, 0.5, 0.4246], ["Si", 0.0, 0.8333, 0.4246], ["Si", 0.0, 0.3333, 0.4246], ["C", 1.0, 0.5, 0.4113], ["C", 0.1667, 0.8333, 0.4113], ["C", 0.0, 0.0, 0.4113], ["C", 0.1667, 0.3333, 0.4113], ["C", 0.3333, 0.6667, 0.4113], ["C", 0.3333, 0.1667, 0.4113], ["C", 0.5, 0.5, 0.4113], ["C", 0.6667, 0.8333, 0.4113], ["C", 0.5, 1.0, 0.4113], ["C", 0.6667, 0.3333, 0.4113], ["C", 0.8333, 0.6667, 0.4113], ["C", 0.8333, 0.1667, 0.4113], ["Si", 1.0, 0.5, 0.3708], ["Si", 0.1667, 0.8333, 0.3708], ["Si", 0.0, 0.0, 0.3708], ["Si", 0.1667, 0.3333, 0.3708], ["Si", 0.3333, 0.6667, 0.3708], ["Si", 0.3333, 0.1667, 0.3708], ["Si", 0.5, 0.5, 0.3708], ["Si", 0.6667, 0.8333, 0.3708], ["Si", 0.5, 1.0, 0.3708], ["Si", 0.6667, 0.3333, 0.3708], ["Si", 0.8333, 0.6667, 0.3708], ["Si", 0.8333, 0.1667, 0.3708], ["C", 0.1667, 0.6667, 0.3573], ["C", 0.3333, 0.0, 0.3573], ["C", 0.1667, 0.1667, 0.3573], ["C", 0.3333, 0.5, 0.3573], ["C", 0.5, 0.8333, 0.3573], ["C", 0.5, 0.3333, 0.3573], ["C", 0.6667, 0.6667, 0.3573], ["C", 0.8333, 0.0, 0.3573], ["C", 0.6667, 0.1667, 0.3573], ["C", 0.8333, 0.5, 0.3573], ["C", 0.0, 0.8333, 0.3573], ["C", 0.0, 0.3333, 0.3573], ["H", 0.1667, 0.6667, 0.3344], ["H", 0.3333, 0.0, 0.3344], ["H", 0.1667, 0.1667, 0.3344], ["H", 0.3333, 0.5, 0.3344], ["H", 0.5, 0.8333, 0.3344], ["H", 0.5, 0.3333, 0.3344], ["H", 0.6667, 0.6667, 0.3344], ["H", 0.8333, 0.0, 0.3344], ["H", 0.6667, 0.1667, 0.3344], ["H", 0.8333, 0.5, 0.3344], ["H", 0.0, 0.8333, 0.3344], ["H", 0.0, 0.3333, 0.3344], ["Si", 0.9982, 0.4954, 0.9992], ["Si", 0.1641, 0.832, 0.0002], ["Si", 0.0019, 0.9998, 0.0003], ["Si", 0.1643, 0.3326, 0.9999], ["Si", 0.3306, 0.664, 0.0001], ["Si", 0.3353, 0.1672, 0.9995], ["Si", 0.5026, 0.5047, 0.9999], ["Si", 0.665, 0.8324, 0.0018], ["Si", 0.4997, 0.998, 0.0007], ["Si", 0.6612, 0.3278, 0.9988], ["Si", 0.8335, 0.6695, 0.9992], ["Si", 0.834, 0.1675, 0.0005], ["C", 0.1636, 0.6645, 0.0126], ["C", 0.3324, 0.999, 0.013], ["C", 0.168, 0.1672, 0.0125], ["C", 0.3318, 0.4981, 0.0129], ["C", 0.4984, 0.8314, 0.0145], ["C", 0.4997, 0.3346, 0.0131], ["C", 0.6687, 0.6684, 0.0144], ["C", 0.8339, 0.0001, 0.0128], ["C", 0.6664, 0.1657, 0.0133], ["C", 0.8309, 0.4981, 0.011], ["C", 0.9997, 0.833, 0.0143], ["C", 0.9994, 0.3326, 0.0145], ["Si", 0.1658, 0.6659, 0.0535], ["Si", 0.3329, 0.9997, 0.0536], ["Si", 0.1672, 0.1669, 0.0535], ["Si", 0.3329, 0.4994, 0.0535], ["Si", 0.4995, 0.8327, 0.0543], ["Si", 0.5, 0.3337, 0.0535], ["Si", 0.6673, 0.6669, 0.0541], ["Si", 0.8335, 0.9999, 0.0538], ["Si", 0.6668, 0.1667, 0.0537], ["Si", 0.8326, 0.4995, 0.0529], ["Si", 0.9996, 0.833, 0.0541], ["Si", 0.9999, 0.3334, 0.0541], ["C", 0.1667, 0.5, 0.0672], ["C", 0.3333, 0.8333, 0.0672], ["C", 0.1667, 1.0, 0.0672], ["C", 0.3333, 0.3333, 0.0672], ["C", 0.5, 0.6667, 0.0672], ["C", 0.5, 0.1667, 0.0672], ["C", 0.6667, 0.5, 0.0672], ["C", 0.8333, 0.8333, 0.0672], ["C", 0.6667, 1.0, 0.0672], ["C", 0.8333, 0.3333, 0.0672], ["C", 0.0, 0.6667, 0.0672], ["C", 0.0, 0.1667, 0.0672], ["Si", 0.1667, 0.5, 0.1077], ["Si", 0.3333, 0.8333, 0.1077], ["Si", 0.1667, 1.0, 0.1077], ["Si", 0.3333, 0.3333, 0.1077], ["Si", 0.5, 0.6667, 0.1077], ["Si", 0.5, 0.1667, 0.1077], ["Si", 0.6667, 0.5, 0.1077], ["Si", 0.8333, 0.8333, 0.1077], ["Si", 0.6667, 1.0, 0.1077], ["Si", 0.8333, 0.3333, 0.1077], ["Si", 0.0, 0.6667, 0.1077], ["Si", 0.0, 0.1667, 0.1077], ["C", 0.1667, 0.6667, 0.1212], ["C", 0.3333, 0.0, 0.1212], ["C", 0.1667, 0.1667, 0.1212], ["C", 0.3333, 0.5, 0.1212], ["C", 0.5, 0.8333, 0.1212], ["C", 0.5, 0.3333, 0.1212], ["C", 0.6667, 0.6667, 0.1212], ["C", 0.8333, 0.0, 0.1212], ["C", 0.6667, 0.1667, 0.1212], ["C", 0.8333, 0.5, 0.1212], ["C", 0.0, 0.8333, 0.1212], ["C", 0.0, 0.3333, 0.1212], ["Si", 0.1667, 0.6667, 0.1616], ["Si", 0.3333, 0.0, 0.1616], ["Si", 0.1667, 0.1667, 0.1616], ["Si", 0.3333, 0.5, 0.1616], ["Si", 0.5, 0.8333, 0.1616], ["Si", 0.5, 0.3333, 0.1616], ["Si", 0.6667, 0.6667, 0.1616], ["Si", 0.8333, 0.0, 0.1616], ["Si", 0.6667, 0.1667, 0.1616], ["Si", 0.8333, 0.5, 0.1616], ["Si", 0.0, 0.8333, 0.1616], ["Si", 0.0, 0.3333, 0.1616], ["C", 1.0, 0.5, 0.1749], ["C", 0.1667, 0.8333, 0.1749], ["C", 0.0, 0.0, 0.1749], ["C", 0.1667, 0.3333, 0.1749], ["C", 0.3333, 0.6667, 0.1749], ["C", 0.3333, 0.1667, 0.1749], ["C", 0.5, 0.5, 0.1749], ["C", 0.6667, 0.8333, 0.1749], ["C", 0.5, 1.0, 0.1749], ["C", 0.6667, 0.3333, 0.1749], ["C", 0.8333, 0.6667, 0.1749], ["C", 0.8333, 0.1667, 0.1749], ["Si", 1.0, 0.5, 0.2154], ["Si", 0.1667, 0.8333, 0.2154], ["Si", 0.0, 0.0, 0.2154], ["Si", 0.1667, 0.3333, 0.2154], ["Si", 0.3333, 0.6667, 0.2154], ["Si", 0.3333, 0.1667, 0.2154], ["Si", 0.5, 0.5, 0.2154], ["Si", 0.6667, 0.8333, 0.2154], ["Si", 0.5, 1.0, 0.2154], ["Si", 0.6667, 0.3333, 0.2154], ["Si", 0.8333, 0.6667, 0.2154], ["Si", 0.8333, 0.1667, 0.2154], ["C", 0.1667, 0.6667, 0.2289], ["C", 0.3333, 0.0, 0.2289], ["C", 0.1667, 0.1667, 0.2289], ["C", 0.3333, 0.5, 0.2289], ["C", 0.5, 0.8333, 0.2289], ["C", 0.5, 0.3333, 0.2289], ["C", 0.6667, 0.6667, 0.2289], ["C", 0.8333, 0.0, 0.2289], ["C", 0.6667, 0.1667, 0.2289], ["C", 0.8333, 0.5, 0.2289], ["C", 0.0, 0.8333, 0.2289], ["C", 0.0, 0.3333, 0.2289], ["H", 0.1667, 0.6667, 0.2518], ["H", 0.3333, 0.0, 0.2518], ["H", 0.1667, 0.1667, 0.2518], ["H", 0.3333, 0.5, 0.2518], ["H", 0.5, 0.8333, 0.2518], ["H", 0.5, 0.3333, 0.2518], ["H", 0.6667, 0.6667, 0.2518], ["H", 0.8333, 0.0, 0.2518], ["H", 0.6667, 0.1667, 0.2518], ["H", 0.8333, 0.5, 0.2518], ["H", 0.0, 0.8333, 0.2518], ["H", 0.0, 0.3333, 0.2518], ["O", 0.5455, 0.4353, 0.874], ["O", 0.9804, 0.488, 0.6197], ["Si", 0.255, 0.7398, 0.8035], ["O", 0.0738, 0.3889, 0.8092], ["N", 0.0976, 0.6638, 0.662], ["Si", 0.4814, 0.1449, 0.7373], ["Si", 0.1466, 0.9405, 0.7298], ["O", 0.2434, 0.8463, 0.8902], ["O", 0.176, 0.8388, 0.7091], ["O", 0.6544, 0.0052, 0.8268], ["Si", 0.0035, 0.8423, 0.9523], ["N", 0.6366, 0.9595, 0.6702], ["O", 0.5172, 0.7526, 0.8636], ["O", 0.0172, 0.7316, 0.867], ["Si", 0.6503, 0.07, 0.6417], ["Si", 0.2149, 0.1945, 0.8651], ["Al", 0.9841, 0.2316, 0.8292], ["Si", 0.6592, 0.3514, 0.6548], ["O", 0.8534, 0.183, 0.9654], ["O", 0.1532, 0.3039, 0.6203], ["N", 0.3289, 0.6749, 0.6248], ["O", 0.6484, 0.8236, 0.9656], ["N", 0.8387, 0.5405, 0.7506], ["O", 0.1272, 0.018, 0.8697], ["O", 0.3048, 0.08, 0.7364], ["O", 0.0952, 0.5292, 0.8749], ["Al", 0.4908, 0.8285, 0.9532], ["O", 0.5326, 0.0137, 0.8676], ["Si", 0.4393, 0.4085, 0.9], ["O", 0.3316, 0.438, 0.6633], ["O", 0.6499, 0.5632, 0.7134], ["O", 0.8535, 0.8927, 0.6719], ["Si", 0.9637, 0.0364, 0.6912], ["O", 0.8139, 0.4872, 0.6639], ["Si", 0.5286, 0.9232, 0.7642], ["O", 0.0172, 0.0183, 0.6207], ["O", 0.6608, 0.73, 0.913], ["O", 0.5134, 0.0136, 0.6205], ["O", 0.68, 0.8347, 0.6237], ["O", 0.4706, 0.1149, 0.9191], ["O", 0.3524, 0.4169, 0.7126], ["Si", 0.8989, 0.4377, 0.7331], ["O", 0.1407, 0.3282, 0.9648], ["Si", 0.0956, 0.8763, 0.8873], ["Al", 0.0157, 0.3447, 0.8823], ["Al", 0.257, 0.516, 0.7236], ["O", 0.0735, 0.8389, 0.7589], ["O", 0.5584, 0.3186, 0.7431], ["O", 0.096, 0.6334, 0.7864], ["O", 0.5138, 0.0692, 0.7645], ["Si", 0.7496, 0.9557, 0.804], ["O", 0.6173, 0.2506, 0.8378], ["O", 0.5255, 0.5343, 0.9661], ["Si", 0.6682, 0.143, 0.8483], ["Si", 0.4921, 0.2333, 0.9436], ["O", 0.7895, 0.312, 0.7136], ["O", 0.3306, 0.2401, 0.8399], ["O", 0.9135, 0.0711, 0.8114], ["Si", 0.5201, 0.7105, 0.8965], ["O", 0.0254, 0.8637, 0.9176], ["O", 0.8791, 0.6664, 0.6218], ["O", 0.3, 0.6763, 0.7026], ["O", 0.2794, 0.2645, 0.8956], ["Si", 0.6968, 0.6383, 0.8], ["Si", 0.1476, 0.6925, 0.8667], ["Al", 0.4746, 0.8498, 0.8396], ["Si", 0.66, 0.4979, 0.7431], ["O", 0.5104, 0.3735, 0.9266], ["O", 0.3403, 0.6769, 0.9656], ["N", 0.4224, 0.8221, 0.7933], ["O", 0.6295, 0.5875, 0.768], ["O", 0.3003, 0.167, 0.6219], ["O", 0.7974, 0.139, 0.622], ["O", 0.5327, 0.357, 0.6711], ["Si", 0.2154, 0.3329, 0.6868], ["O", 0.3568, 0.8748, 0.6674], ["O", 0.1139, 0.3801, 0.7029], ["O", 0.9861, 0.3086, 0.9173], ["O", 0.652, 0.3367, 0.6203], ["O", 0.9967, 0.4689, 0.9641], ["O", 0.0117, 0.9893, 0.9651], ["Si", 0.1503, 0.6865, 0.6963], ["O", 0.8739, 0.6948, 0.7981], ["O", 0.9457, 0.3692, 0.7599], ["O", 0.5024, 0.5173, 0.6195], ["N", 0.1214, 0.1625, 0.6716], ["Al", 0.4366, 0.9638, 0.901], ["O", 0.0929, 0.2524, 0.8598], ["Si", 0.9959, 0.3237, 0.9516], ["O", 0.5022, 0.9847, 0.966], ["Al", 0.7302, 0.1453, 0.697], ["O", 0.0465, 0.5662, 0.7195], ["O", 0.5, 0.8507, 0.7333], ["O", 0.6363, 0.2998, 0.964], ["Al", 0.4196, 0.585, 0.6408], ["O", 0.8722, 0.1069, 0.7033], ["O", 0.4773, 0.8279, 0.9144], ["Al", 0.5254, 0.3534, 0.8415], ["Si", 0.9436, 0.5831, 0.642], ["O", 0.6972, 0.7873, 0.81], ["O", 0.6114, 0.5028, 0.8196], ["O", 0.6753, 0.2063, 0.6628], ["Al", 0.4615, 0.8848, 0.6974], ["O", 0.4009, 0.5406, 0.9024], ["O", 0.3503, 0.1691, 0.9645], ["O", 0.1964, 0.8397, 0.6196], ["O", 0.2337, 0.5143, 0.7608], ["Al", 0.513, 0.4939, 0.6879], ["Si", 0.693, 0.8402, 0.659], ["Si", 0.0881, 0.4564, 0.7784], ["O", 0.696, 0.973, 0.7732], ["Al", 0.6707, 0.678, 0.9485], ["O", 0.8482, 0.2314, 0.8557], ["Si", 0.1534, 0.1628, 0.6349], ["Si", 0.2577, 0.7683, 0.6425], ["N", 0.8413, 0.6994, 0.9622], ["Si", 0.9579, 0.6807, 0.771], ["O", 0.1403, 0.8299, 0.965], ["O", 0.0328, 0.9842, 0.7172], ["O", 0.5658, 0.6736, 0.6683], ["O", 0.5338, 0.0818, 0.7098], ["N", 0.2628, 0.7534, 0.8385]]}, "definitions": "The barrier for holes is the channel's valence edge less the insulator's, and that for electrons is the insulator's conduction edge less the channel's. By our own rule, the glass's valence edge passes over one filled level for every 20 anions, which in oxides usually puts it 0.2 to 0.7 eV under the highest, and with nitrogen can put it further. Its conduction edge passes over up to as many empty levels that are spread over fewer than ten atoms.", "run_times": ["r²SCAN and HSE06 on the channel's crystal (8 atoms): 8 s on 16 vCPUs (Intel Xeon).", "melt, quench and vibrations of the glass with PET-MAD, 6 runs (119 atoms): 1,341 to 2,160 s each on 4 vCPUs (AMD EPYC, Intel Xeon).", "r²SCAN relaxation of the glass in the DFT code, 6 runs (119 atoms): 107 to 405 s each on 16 vCPUs (AMD EPYC, Intel Xeon).", "levels of the glass in the DFT code, once with HSE06 and twice with dielectric-dependent PBE0, 6 runs (119 atoms): 224 to 442 s each on 16 vCPUs (AMD EPYC, Intel Xeon).", "melt and quench of the insulator on the channel with PET-MAD, 10 runs (290 atoms): 840 to 3,202 s each on 16 vCPUs (AMD EPYC, Intel Xeon).", "r²SCAN relaxation of the stack in the DFT code, 10 runs (386 atoms): 138 to 416 s each on 16 vCPUs (AMD EPYC, Intel Xeon)."]}